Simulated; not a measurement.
{"formula": "Al2GeO5", "space_group": "Cmcm", "property": "Bader charges", "method": {"name": "r²SCAN, with Bader's analysis of the density", "program": "our DFT code", "known_error": "In our tests on over 100 crystals, our DFT code's and VASP's mean charges of an element differed by 0.01 e in the median, and by about 0.3 e at most, in perchlorates, where our DFT code's match a calculation with all the electrons."}, "notes": ["Sites are numbered by element in the order of the structure's list, and are given only where an element's atoms differ by 0.05 e or more.", "A Bader charge is not an oxidation state: in a salt it's usually smaller, and in an alloy it also counts how the atoms share the space.", "Our own script averages the atoms' charges, and gives any maximum of the density on a bond between two like atoms of a non-metal or metalloid to those atoms.", "The remaining notes are on the crystal's structure and ground state.", "The gap in r²SCAN is typically 20 to 30% too narrow, by our tests."], "caution": "The crystal's structure or ground state is in some doubt; see the notes after the results.", "structure": {"cell": {"a": 3.58, "b": 9.339, "c": 9.429}, "sites": [["Al", "8f", 0, 0.1371, 0.0617], ["Ge", "4c", 0, 0.8165, 0.25], ["O", "4c", 0, 0.2464, 0.25], ["O", "8f", 0, 0.0497, 0.6145], ["O", "8f", 0, 0.3121, 0.5782]], "relaxed_in": "r²SCAN", "starting_structure": "a calculated one from the Alexandria database"}, "values": {"mean_charges_e": {"Al": 2.59, "Ge": 2.57, "O": -1.55}, "charges_of_unlike_sites_e": {"O1": -1.47, "O2": -1.54, "O3": -1.61}, "mean_basin_volumes_Å3": {"Al": 3.3, "Ge": 6.3, "O": 13.2}}, "ground_state": {"method": "r²SCAN", "program": "our DFT code", "energy_above_hull_meV_per_atom": 58, "magnetic_order": "none"}, "notes_on_the_results": {"notes": ["The remaining notes are on the crystal's structure and ground state.", "The crystal lies 58 meV per atom above another structure of this formula, one built by analogy with a form of Al₂SiO₅, in space group P-1."]}, "run_times": {"this_property": ["Our DFT code, r²SCAN single point with Bader charges (16 atoms, 288 k-points): 20 s on 4 vCPUs (AMD EPYC)."]}}